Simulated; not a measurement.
{"formula": "C20H15FN2O2", "space_group": "P-1", "property": "effective masses", "method": {"name": "r²SCAN+rVV10 without spin–orbit coupling or phonons, as the bare bands' conductivity masses, averaged over each edge's carriers at 300 K", "program": "The DFT code and BoltzTraP2 26.3.1"}, "notes": ["A carrier's mass is the harmonic mean over directions.", "The distance to the next band is the least at one k-point, among the states within 0.1 eV of the edge.", "A density-of-states mass gives the effective density of states at 300 K, and can lie under the conductivity mass where a band isn't parabolic.", "Values are capped at 50 mₑ. A heavier mass is only rough, and the interpolation's noise can make it far too light.", "Coordinates of k are in the reciprocal axes of the conventional cell.", "The remaining notes are on the crystal's structure and ground state.", "In a crystal of molecules, the gap in r²SCAN+rVV10 was typically 35 to 45% narrower than by G₀W₀ in our tests."], "values": {"electron_mass_mₑ": 17, "electron_masses_by_direction_mₑ": {"at 15° from the normal to the ab plane": 9.9, "at 13° from a": 16, "at 18° from the normal to the ac plane": "over 50"}, "electron_density_of_states_mass_mₑ": 12, "effective_density_of_conduction_states_at_300_K_per_cm3": 1.1e+21, "conduction_bottom_at": "zone-boundary point k = (0, 0, 0.5)", "distance_to_the_next_conduction_band_eV": 0.0, "hole_mass_mₑ": 9.6, "hole_masses_by_direction_mₑ": {"at 11° from the normal to the ac plane": 5.8, "at 10° from a": 8.8, "at 3° from the normal to the ab plane": 37}, "hole_density_of_states_mass_mₑ": 5.6, "effective_density_of_valence_states_at_300_K_per_cm3": 3.4e+20, "valence_top_at": "zone-boundary point k = (0, 0.5, 0.5)", "distance_to_the_next_valence_band_eV": 0.01}, "structure": {"cell": {"a": 7.17, "b": 7.246, "c": 15.937, "alpha": 80.13, "beta": 78.11, "gamma": 67.36}, "sites": [["C", "2i", -0.0029, 0.2202, 0.0353], ["C", "2i", 0.0691, 0.6124, 0.6608], ["C", "2i", 0.0925, 0.5312, 0.7444], ["C", "2i", 0.0963, 0.1765, 0.5644], ["C", "2i", 0.1548, 0.0237, 0.7163], ["C", "2i", 0.1851, 0.26, 0.9946], ["C", "2i", 0.2036, 0.8751, 0.8654], ["C", "2i", 0.2377, 0.6268, 0.6005], ["C", "2i", 0.2261, 0.0953, 0.6344], ["C", "2i", 0.2795, 0.9481, 0.7804], ["C", "2i", 0.2861, 0.462, 0.7709], ["C", "2i", 0.3199, 0.3752, 0.8564], ["C", "2i", 0.3253, 0.6626, 0.1801], ["C", "2i", 0.3491, 0.5859, 0.2636], ["C", "2i", 0.4272, 0.5624, 0.625], ["C", "2i", 0.4265, 0.0875, 0.62], ["C", "2i", 0.4569, 0.4796, 0.7103], ["C", "2i", 0.4448, 0.9882, 0.3184], ["C", "2i", 0.4813, 0.9413, 0.7627], ["C", "2i", 0.509, 0.3175, 0.8808], ["H", "2i", 0.0376, 0.4795, 0.2094], ["H", "2i", 0.0557, 0.8289, 0.4123], ["H", "2i", -0.0007, 0.0271, 0.7306], ["H", "2i", 0.0807, 0.3345, 0.3587], ["H", "2i", 0.0801, 0.3327, 0.542], ["H", "2i", 0.1649, 0.0902, 0.5088], ["H", "2i", 0.2153, 0.3553, 0.0327], ["H", "2i", 0.2182, 0.6907, 0.5349], ["H", "2i", 0.1791, 0.7092, 0.1582], ["H", "2i", 0.2207, 0.5717, 0.3102], ["H", "2i", 0.3148, 0.1163, 0.9916], ["H", "2i", 0.2904, 0.9887, 0.334], ["H", "2i", 0.4219, 0.1191, 0.1877], ["H", "2i", 0.4662, 0.7391, 0.0536], ["H", "2i", 0.4429, 0.4247, 0.421], ["O", "2i", 0.0179, 0.8535, 0.8808], ["O", "2i", 0.153, 0.3553, 0.9106], ["N", "2i", 0.1595, 0.7576, -0.0012], ["N", "2i", 0.2912, 0.8205, 0.9338], ["F", "2i", 0.5001, 0.8419, 0.4586]], "relaxed_in": "r²SCAN+rVV10", "starting_structure": "a measured one from the Crystallography Open Database"}, "ground_state": {"method": "r²SCAN+rVV10", "program": "dft", "energy_above_hull_meV_per_atom": 260, "magnetic_order": "none"}, "notes_on_the_results": {"notes": ["Electrons, whose edge lies at the zone-boundary point k = (0, 0, 0.5): 9.90 mₑ at 15° from the normal to the ab plane, 16.3 at 13° from a and 87 at 18° from the normal to the ac plane, with a harmonic mean of 17.3. Their density-of-states mass, with all bands and valleys, is 12.3 mₑ. At the edge's own wavevector, the next band lies 0.07 eV higher. Among the states within 0.1 eV of the edge, that vertical distance falls to zero.", "The remaining notes are on the crystal's structure and ground state.", "Its volume ends 8% smaller than in the measured structure from which it began. The calculation leaves out thermal and zero-point expansion."], "on_the_method": {"known_error": "We have no test on crystals of molecules or on bands as narrow as its electrons' and holes', whose masses depend strongly on the functional, and whose real carriers often hop as small polarons."}}, "run_times": {"this_property": ["r²SCAN+rVV10 single point with band energies, 5 runs (80 atoms, 16 k-points): from 18 s (bands at 1 k-point) to 4.0 min (bands at 320 k-points) on 16 vCPUs (Intel Xeon), summing to 10 min.", "BoltzTraP2, band interpolation and Boltzmann transport (80 atoms, 6 bands, 140 irreducible k-points): 3 s on 4 vCPUs (AMD EPYC).", "Together these used 2.8 vCPU-hours."]}}